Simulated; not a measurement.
{"formula": "Hf3ZnAl2", "space_group": "P4/mmm", "property": "Bader charges", "method": {"name": "r²SCAN, with Bader's analysis of the density", "program": "our DFT code", "known_error": "In our tests on over 100 crystals, our DFT code's and VASP's mean charges of an element differed by 0.01 e in the median, and by about 0.3 e at most, in perchlorates, where our DFT code's match a calculation with all the electrons."}, "notes": ["Sites are numbered by element in the order of the structure's list, and are given only where an element's atoms differ by 0.05 e or more.", "A Bader charge is not an oxidation state: in a salt it's usually smaller, and in an alloy it also counts how the atoms share the space.", "Our own script averages the atoms' charges, and gives any maximum of the density on a bond between two like atoms of a non-metal or metalloid to those atoms.", "Electrons between the atoms, as in an electride, count as an atom's unless the density has a maximum there.", "The values leave out spin–orbit coupling."], "values": {"mean_charges_e": {"Hf": 0.73, "Zn": -0.94, "Al": -0.63}, "charges_of_unlike_sites_e": {"Hf1": 0.62, "Hf2": 0.79}, "mean_basin_volumes_Å3": {"Hf": 17.6, "Zn": 18.6, "Al": 19.2}}, "structure": {"cell": {"a": 3.005, "c": 12.147}, "sites": [["Hf", "1a", 0, 0, 0], ["Hf", "2g", 0, 0, 0.3386], ["Zn", "1d", 0.5, 0.5, 0.5], ["Al", "2h", 0.5, 0.5, 0.1701]], "relaxed_in": "r²SCAN", "starting_structure": "a calculated one from the Alexandria database"}, "ground_state": {"method": "r²SCAN", "program": "our DFT code", "energy_above_hull_meV_per_atom": 94, "magnetic_order": "none"}, "run_times": {"this_property": ["Our DFT code, r²SCAN single point with Bader charges (6 atoms, 768 k-points): 21 s on 4 vCPUs (Intel Xeon)."]}}